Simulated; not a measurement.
{"formula": "Nb5Pd", "space_group": "Cmmm", "property": "plasma frequency and Fermi velocity", "method": {"name": "r²SCAN", "program": "The DFT code and BoltzTraP2 26.3.1", "known_error": "In our tests on 28 metals, its plasma frequencies missed the measured ones by 13% in the median and were mostly too high, most of all in the magnets Fe and FeSn, at 1.7 and 2.6 times the measured."}, "notes": ["BoltzTraP2 interpolated the bands from 822 irreducible k-points. The sums over the Fermi surface are at 300 K, without spin–orbit coupling. The plasma frequency is Drude's, unscreened. All electrons are taken to have one mean free path λ, which isn't calculated. Correlations that make electrons heavier are left out."], "structure": {"cell": {"a": 4.658, "b": 13.516, "c": 3.319}, "sites": [["Nb", "2a", 0, 0, 0], ["Nb", "4i", 0, 0.3313, 0], ["Nb", "4j", 0, 0.1631, 0.5], ["Pd", "2c", 0.5, 0, 0.5]], "relaxed_in": "r²SCAN", "starting_structure": "a calculated one from the Alexandria database"}, "values": {"plasma_frequency_eV": 5.12, "rms_fermi_velocity_1e5_m_per_s": 4.81, "resistivity_times_mean_free_path_1e-16_ohm_m2": 9.65, "lowest_plasma_frequency_eV": 4.91, "highest_plasma_frequency_eV": 5.29, "resistivity_times_mean_free_path_along_best_axis_1e-16_ohm_m2": 8.84, "resistivity_times_mean_free_path_along_worst_axis_1e-16_ohm_m2": 10.4}, "ground_state": {"method": "r²SCAN", "program": "dft", "energy_above_hull_meV_per_atom": 35, "magnetic_order": "none"}, "notes_on_the_results": {"notes": ["The plasma frequency is 5.29 eV along c, 5.15 along b and 4.91 along a, with a root mean square of 5.12.", "The resistivity times λ is 8.84 × 10⁻¹⁶ Ω m² along c, 9.86 along b and 10.4 along a, with a harmonic mean of 9.65."]}, "run_times": {"this_property": ["r²SCAN single point with band energies (6 atoms, 432 k-points, bands at 132 k-points): 11 s on 4 vCPUs (AMD EPYC).", "r²SCAN single point with band energies, 4 runs (6 atoms, 432 k-points): from 6 s (bands at 336 k-points) to 9 s (bands at 822 k-points) on 16 vCPUs (AMD EPYC), summing to 29 s.", "BoltzTraP2, band interpolation and Boltzmann transport, 3 runs (6 atoms, 7 bands): from 5 s (132 irreducible k-points) to 8 s (822 irreducible k-points) on 4 vCPUs (Intel Xeon), summing to 20 s.", "Together these used 9.8 vCPU-minutes."]}}